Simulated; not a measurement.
{"series": "on hydroxylated wurtzite ZnO(0001), with 5.6 bridging OH per nm²: first InL₃ binds at O–H and loses L as HL; and in this step H₂O replaces the grafted group's L with OH, releasing HL", "what_changes": "the ligand L", "about": "These values are gathered from the members' own records, and the series may have further members that aren't given here. A pair of members is compared in the methods that have both. The methods disagree on it if two put it in opposite orders, each by more than any stated margin, and it's otherwise too close to tell if one is within that margin. Signs are counted likewise. A percentage is null where the mean size is within the margin. Agreement between methods doesn't show that they're right.", "quantities": [{"quantity": "the barrier from the lowest earlier minimum on the surface to the saddle, in eV", "methods_and_checks": ["Plane-wave PAW DFT on slabs in the DFT code, with no zero-point terms. A learned potential proposed the structures, r²SCAN+rVV10 converged them, and any other method is a single point on those. This sort of step missed our check against measurements. Against 4 measured apparent activation energies, of silanes with silica's OH and of water with Al–CH₃, with zero-point terms added, r²SCAN+rVV10 was off by 0.27 eV on average (31% of their mean size), and too low in 2. On the same structures the error was 0.26 eV (30%) in HSE06-D3(BJ), 0.28 eV (33%) in rev-vdW-DF2, 0.48 eV (56%) in RPBE. Of 5 differences over 0.3 eV between those cases, r²SCAN+rVV10 had the right sign in 3, and was off by 0.45 eV (55%) on average. One reference was measured in supercritical CO₂, and one is our slope through two measured rates. No barrier of a metal precursor, or on a nitride, was checked. As a rough test of energies, one molecule's ligand exchanges in r²SCAN+rVV10 released this share of a whole cycle's measured heat, which includes the film's condensation: 72% for Al₂O₃. RPBE has no dispersion term, so can put a state that dispersion binds, as it does a large adsorbed molecule, far too high. The methods' agreement is therefore also counted without it."], "members": [{"member": "Cl", "note": "No path was found."}, {"member": "Et", "note": "Only a later part of the step has a saddle."}, {"member": "Me", "r²SCAN+rVV10": 1.06, "HSE06-D3(BJ)": 1.15, "rev-vdW-DF2": 1.01, "RPBE": 1.03, "ωB97M-V": 1.21}, {"member": "NMe₂", "note": "Its own record lists a doubt. Its barrier is out of a deeper well, in which a bond has already changed.", "r²SCAN+rVV10": 0.11, "HSE06-D3(BJ)": 0.18, "rev-vdW-DF2": 0.16, "RPBE": 0.35}, {"member": "acac", "note": "Its own record lists a doubt.", "r²SCAN+rVV10": 1.03, "HSE06-D3(BJ)": 1.03, "rev-vdW-DF2": 0.9, "RPBE": 0.83, "ωB97M-V": 1.02}], "agreement": {"margin": 0.03, "all methods but RPBE": {"on_each_member's_sign": {"agree": 3, "disagree": 0}, "on_each_pair's_order": {"agree": 2, "disagree": 0, "too_close_to_tell": 1}}, "all methods": {"on_each_member's_sign": {"agree": 3, "disagree": 0}, "on_each_pair's_order": {"agree": 2, "disagree": 0, "too_close_to_tell": 1}}, "HSE06-D3(BJ) against r²SCAN+rVV10": {"on_each_member's_sign": {"agree": 3, "disagree": 0}, "on_each_pair's_order": {"agree": 2, "disagree": 0, "too_close_to_tell": 1}, "mean_difference": 0.0533, "mean_absolute_difference_as_percent_of_the_mean_size": 7.3, "mean_absolute_difference_in_changes_between_members_as_percent_of_their_mean_size": 9.5}, "rev-vdW-DF2 against r²SCAN+rVV10": {"on_each_member's_sign": {"agree": 3, "disagree": 0}, "on_each_pair's_order": {"agree": 2, "disagree": 0, "too_close_to_tell": 1}, "mean_difference": -0.0433, "mean_absolute_difference_as_percent_of_the_mean_size": 10.5, "mean_absolute_difference_in_changes_between_members_as_percent_of_their_mean_size": 18.9}, "ωB97M-V against r²SCAN+rVV10": {"on_each_member's_sign": {"agree": 2, "disagree": 0}, "on_each_pair's_order": {"agree": 0, "disagree": 0, "too_close_to_tell": 1}, "mean_difference": 0.07, "mean_absolute_difference_as_percent_of_the_mean_size": 7.7, "mean_absolute_difference_in_changes_between_members_as_percent_of_their_mean_size": 533.3}, "RPBE against r²SCAN+rVV10": {"on_each_member's_sign": {"agree": 3, "disagree": 0}, "on_each_pair's_order": {"agree": 2, "disagree": 0, "too_close_to_tell": 1}, "mean_difference": 0.00333, "mean_absolute_difference_as_percent_of_the_mean_size": 21.4, "mean_absolute_difference_in_changes_between_members_as_percent_of_their_mean_size": 46.3}}}, {"quantity": "the largest rise on the whole way from the reactants to the products, any desorption included, in eV", "methods_and_checks": ["Plane-wave PAW DFT on slabs in the DFT code, with no zero-point terms. A learned potential proposed the structures, r²SCAN+rVV10 converged them, and any other method is a single point on those. This sort of step missed our check against measurements. Against 4 measured apparent activation energies, of silanes with silica's OH and of water with Al–CH₃, with zero-point terms added, r²SCAN+rVV10 was off by 0.27 eV on average (31% of their mean size), and too low in 2. On the same structures the error was 0.26 eV (30%) in HSE06-D3(BJ), 0.28 eV (33%) in rev-vdW-DF2, 0.48 eV (56%) in RPBE. Of 5 differences over 0.3 eV between those cases, r²SCAN+rVV10 had the right sign in 3, and was off by 0.45 eV (55%) on average. One reference was measured in supercritical CO₂, and one is our slope through two measured rates. No barrier of a metal precursor, or on a nitride, was checked. As a rough test of energies, one molecule's ligand exchanges in r²SCAN+rVV10 released this share of a whole cycle's measured heat, which includes the film's condensation: 72% for Al₂O₃. RPBE has no dispersion term, so can put a state that dispersion binds, as it does a large adsorbed molecule, far too high. The methods' agreement is therefore also counted without it."], "members": [{"member": "Cl", "note": "No path was found."}, {"member": "Et", "note": "Only a later part of the step has a saddle."}, {"member": "Me", "r²SCAN+rVV10": 1.06, "HSE06-D3(BJ)": 1.15, "rev-vdW-DF2": 1.01, "RPBE": 1.03, "ωB97M-V": 1.21}, {"member": "NMe₂", "note": "Its own record lists a doubt. Its barrier is out of a deeper well, in which a bond has already changed.", "r²SCAN+rVV10": 1.44, "HSE06-D3(BJ)": 1.51, "rev-vdW-DF2": 1.4, "RPBE": 0.91}, {"member": "acac", "note": "Its own record lists a doubt.", "r²SCAN+rVV10": 2.06, "HSE06-D3(BJ)": 1.88, "rev-vdW-DF2": 1.64, "RPBE": 0.83, "ωB97M-V": 2.08}], "agreement": {"margin": 0.03, "all methods but RPBE": {"on_each_member's_sign": {"agree": 3, "disagree": 0}, "on_each_pair's_order": {"agree": 3, "disagree": 0}}, "all methods": {"on_each_member's_sign": {"agree": 3, "disagree": 0}, "on_each_pair's_order": {"agree": 0, "disagree": 3}}, "HSE06-D3(BJ) against r²SCAN+rVV10": {"on_each_member's_sign": {"agree": 3, "disagree": 0}, "on_each_pair's_order": {"agree": 3, "disagree": 0}, "mean_difference": -0.00667, "mean_absolute_difference_as_percent_of_the_mean_size": 7.5, "mean_absolute_difference_in_changes_between_members_as_percent_of_their_mean_size": 27.0}, "rev-vdW-DF2 against r²SCAN+rVV10": {"on_each_member's_sign": {"agree": 3, "disagree": 0}, "on_each_pair's_order": {"agree": 3, "disagree": 0}, "mean_difference": -0.17, "mean_absolute_difference_as_percent_of_the_mean_size": 11.2, "mean_absolute_difference_in_changes_between_members_as_percent_of_their_mean_size": 38.0}, "ωB97M-V against r²SCAN+rVV10": {"on_each_member's_sign": {"agree": 2, "disagree": 0}, "on_each_pair's_order": {"agree": 1, "disagree": 0}, "mean_difference": 0.085, "mean_absolute_difference_as_percent_of_the_mean_size": 5.4, "mean_absolute_difference_in_changes_between_members_as_percent_of_their_mean_size": 13.0}, "RPBE against r²SCAN+rVV10": {"on_each_member's_sign": {"agree": 3, "disagree": 0}, "on_each_pair's_order": {"agree": 0, "disagree": 3}, "mean_difference": -0.597, "mean_absolute_difference_as_percent_of_the_mean_size": 39.3, "mean_absolute_difference_in_changes_between_members_as_percent_of_their_mean_size": 120.0}}}, {"quantity": "the saddle's energy from the gas, in eV", "methods_and_checks": ["Plane-wave PAW DFT on slabs in the DFT code, with no zero-point terms. A learned potential proposed the structures, r²SCAN+rVV10 converged them, and any other method is a single point on those. This sort of step missed our check against measurements. Against 4 measured apparent activation energies, of silanes with silica's OH and of water with Al–CH₃, with zero-point terms added, r²SCAN+rVV10 was off by 0.27 eV on average (31% of their mean size), and too low in 2. On the same structures the error was 0.26 eV (30%) in HSE06-D3(BJ), 0.28 eV (33%) in rev-vdW-DF2, 0.48 eV (56%) in RPBE. Of 5 differences over 0.3 eV between those cases, r²SCAN+rVV10 had the right sign in 3, and was off by 0.45 eV (55%) on average. One reference was measured in supercritical CO₂, and one is our slope through two measured rates. No barrier of a metal precursor, or on a nitride, was checked. As a rough test of energies, one molecule's ligand exchanges in r²SCAN+rVV10 released this share of a whole cycle's measured heat, which includes the film's condensation: 72% for Al₂O₃. RPBE has no dispersion term, so can put a state that dispersion binds, as it does a large adsorbed molecule, far too high. The methods' agreement is therefore also counted without it."], "members": [{"member": "Cl", "note": "No path was found."}, {"member": "Et", "note": "Only a later part of the step has a saddle."}, {"member": "Me", "r²SCAN+rVV10": -0.15, "HSE06-D3(BJ)": -0.01, "rev-vdW-DF2": -0.05, "RPBE": 0.4, "ωB97M-V": 0.12}, {"member": "NMe₂", "note": "Its own record lists a doubt. Its barrier is out of a deeper well, in which a bond has already changed.", "r²SCAN+rVV10": -1.14, "HSE06-D3(BJ)": -0.98, "rev-vdW-DF2": -1.0, "RPBE": -0.26}, {"member": "acac", "note": "Its own record lists a doubt.", "r²SCAN+rVV10": -0.18, "HSE06-D3(BJ)": -0.08, "rev-vdW-DF2": -0.14, "RPBE": 0.35, "ωB97M-V": -0.11}], "agreement": {"margin": 0.03, "all methods but RPBE": {"on_each_member's_sign": {"agree": 2, "disagree": 1}, "on_each_pair's_order": {"agree": 2, "disagree": 0, "too_close_to_tell": 1}}, "all methods": {"on_each_member's_sign": {"agree": 1, "disagree": 2}, "on_each_pair's_order": {"agree": 2, "disagree": 0, "too_close_to_tell": 1}}, "HSE06-D3(BJ) against r²SCAN+rVV10": {"on_each_member's_sign": {"agree": 2, "disagree": 0, "too_close_to_tell": 1}, "on_each_pair's_order": {"agree": 2, "disagree": 0, "too_close_to_tell": 1}, "mean_difference": 0.133, "mean_absolute_difference_as_percent_of_the_mean_size": 27.2, "mean_absolute_difference_in_changes_between_members_as_percent_of_their_mean_size": 6.1}, "rev-vdW-DF2 against r²SCAN+rVV10": {"on_each_member's_sign": {"agree": 3, "disagree": 0}, "on_each_pair's_order": {"agree": 2, "disagree": 0, "too_close_to_tell": 1}, "mean_difference": 0.0933, "mean_absolute_difference_as_percent_of_the_mean_size": 19.0, "mean_absolute_difference_in_changes_between_members_as_percent_of_their_mean_size": 10.1}, "ωB97M-V against r²SCAN+rVV10": {"on_each_member's_sign": {"agree": 1, "disagree": 1}, "on_each_pair's_order": {"agree": 0, "disagree": 0, "too_close_to_tell": 1}, "mean_difference": 0.17, "mean_absolute_difference_as_percent_of_the_mean_size": 103.0, "mean_absolute_difference_in_changes_between_members_as_percent_of_their_mean_size": null}, "RPBE against r²SCAN+rVV10": {"on_each_member's_sign": {"agree": 1, "disagree": 2}, "on_each_pair's_order": {"agree": 2, "disagree": 0, "too_close_to_tell": 1}, "mean_difference": 0.653, "mean_absolute_difference_as_percent_of_the_mean_size": 133.3, "mean_absolute_difference_in_changes_between_members_as_percent_of_their_mean_size": 35.4}}}, {"quantity": "the adsorption energy, in eV", "methods_and_checks": ["Plane-wave PAW DFT on slabs in the DFT code, with no zero-point terms. A learned potential proposed the structures, r²SCAN+rVV10 converged them, and any other method is a single point on those. This sort of step missed our check against measurements. Against 4 measured apparent activation energies, of silanes with silica's OH and of water with Al–CH₃, with zero-point terms added, r²SCAN+rVV10 was off by 0.27 eV on average (31% of their mean size), and too low in 2. On the same structures the error was 0.26 eV (30%) in HSE06-D3(BJ), 0.28 eV (33%) in rev-vdW-DF2, 0.48 eV (56%) in RPBE. Of 5 differences over 0.3 eV between those cases, r²SCAN+rVV10 had the right sign in 3, and was off by 0.45 eV (55%) on average. One reference was measured in supercritical CO₂, and one is our slope through two measured rates. No barrier of a metal precursor, or on a nitride, was checked. As a rough test of energies, one molecule's ligand exchanges in r²SCAN+rVV10 released this share of a whole cycle's measured heat, which includes the film's condensation: 72% for Al₂O₃. RPBE has no dispersion term, so can put a state that dispersion binds, as it does a large adsorbed molecule, far too high. The methods' agreement is therefore also counted without it."], "members": [{"member": "Cl", "note": "In its adsorbed state a bond of the surface's own has already changed.", "r²SCAN+rVV10": -1.31, "HSE06-D3(BJ)": -1.33, "rev-vdW-DF2": -1.22, "RPBE": -0.78, "ωB97M-V": -1.2}, {"member": "Et", "note": "Its own record lists a doubt. In its adsorbed state a bond of the surface's own has already changed. Its path starts with one bond already parted, for which no saddle was located.", "r²SCAN+rVV10": -1.43, "HSE06-D3(BJ)": -1.41, "rev-vdW-DF2": -1.3, "RPBE": -0.79, "ωB97M-V": -1.31}, {"member": "Me", "note": "In its adsorbed state a bond of the surface's own has already changed.", "r²SCAN+rVV10": -1.2, "HSE06-D3(BJ)": -1.16, "rev-vdW-DF2": -1.05, "RPBE": -0.63, "ωB97M-V": -1.09}, {"member": "NMe₂", "note": "Its own record lists a doubt. In its adsorbed state a bond of the surface's own has already changed. Its barrier is out of a deeper well, in which a bond has already changed.", "r²SCAN+rVV10": -1.24, "HSE06-D3(BJ)": -1.17, "rev-vdW-DF2": -1.15, "RPBE": -0.61}, {"member": "acac", "note": "Its own record lists a doubt. In its adsorbed state a bond of the surface's own has already changed.", "r²SCAN+rVV10": -1.14, "HSE06-D3(BJ)": -1.07, "rev-vdW-DF2": -1.04, "RPBE": -0.48, "ωB97M-V": -1.03}], "agreement": {"margin": 0.03, "all methods but RPBE": {"on_each_member's_sign": {"agree": 5, "disagree": 0}, "on_each_pair's_order": {"agree": 8, "disagree": 0, "too_close_to_tell": 2}}, "all methods": {"on_each_member's_sign": {"agree": 5, "disagree": 0}, "on_each_pair's_order": {"agree": 7, "disagree": 0, "too_close_to_tell": 3}}, "HSE06-D3(BJ) against r²SCAN+rVV10": {"on_each_member's_sign": {"agree": 5, "disagree": 0}, "on_each_pair's_order": {"agree": 9, "disagree": 0, "too_close_to_tell": 1}, "mean_difference": 0.036, "mean_absolute_difference_as_percent_of_the_mean_size": 3.5, "mean_absolute_difference_in_changes_between_members_as_percent_of_their_mean_size": 33.3}, "rev-vdW-DF2 against r²SCAN+rVV10": {"on_each_member's_sign": {"agree": 5, "disagree": 0}, "on_each_pair's_order": {"agree": 9, "disagree": 0, "too_close_to_tell": 1}, "mean_difference": 0.112, "mean_absolute_difference_as_percent_of_the_mean_size": 8.9, "mean_absolute_difference_in_changes_between_members_as_percent_of_their_mean_size": 23.2}, "ωB97M-V against r²SCAN+rVV10": {"on_each_member's_sign": {"agree": 4, "disagree": 0}, "on_each_pair's_order": {"agree": 6, "disagree": 0}, "mean_difference": 0.112, "mean_absolute_difference_as_percent_of_the_mean_size": 8.9, "mean_absolute_difference_in_changes_between_members_as_percent_of_their_mean_size": 3.1}, "RPBE against r²SCAN+rVV10": {"on_each_member's_sign": {"agree": 5, "disagree": 0}, "on_each_pair's_order": {"agree": 8, "disagree": 0, "too_close_to_tell": 2}, "mean_difference": 0.606, "mean_absolute_difference_as_percent_of_the_mean_size": 47.9, "mean_absolute_difference_in_changes_between_members_as_percent_of_their_mean_size": 47.8}}}, {"quantity": "the reaction energy, in eV", "methods_and_checks": ["Plane-wave PAW DFT on slabs in the DFT code, with no zero-point terms. A learned potential proposed the structures, r²SCAN+rVV10 converged them, and any other method is a single point on those. This sort of step missed our check against measurements. Against 4 measured apparent activation energies, of silanes with silica's OH and of water with Al–CH₃, with zero-point terms added, r²SCAN+rVV10 was off by 0.27 eV on average (31% of their mean size), and too low in 2. On the same structures the error was 0.26 eV (30%) in HSE06-D3(BJ), 0.28 eV (33%) in rev-vdW-DF2, 0.48 eV (56%) in RPBE. Of 5 differences over 0.3 eV between those cases, r²SCAN+rVV10 had the right sign in 3, and was off by 0.45 eV (55%) on average. One reference was measured in supercritical CO₂, and one is our slope through two measured rates. No barrier of a metal precursor, or on a nitride, was checked. As a rough test of energies, one molecule's ligand exchanges in r²SCAN+rVV10 released this share of a whole cycle's measured heat, which includes the film's condensation: 72% for Al₂O₃. RPBE has no dispersion term, so can put a state that dispersion binds, as it does a large adsorbed molecule, far too high. The methods' agreement is therefore also counted without it."], "members": [{"member": "Cl", "r²SCAN+rVV10": 0.71, "HSE06-D3(BJ)": 0.82, "rev-vdW-DF2": 0.67, "RPBE": 0.64, "ωB97M-V": 0.72}, {"member": "Et", "note": "Its own record lists a doubt.", "r²SCAN+rVV10": -1.13, "HSE06-D3(BJ)": -1.01, "rev-vdW-DF2": -1.08, "RPBE": -1.55, "ωB97M-V": -1.06}, {"member": "Me", "r²SCAN+rVV10": -1.37, "HSE06-D3(BJ)": -1.19, "rev-vdW-DF2": -1.22, "RPBE": -1.18, "ωB97M-V": -1.3}, {"member": "NMe₂", "note": "Its own record lists a doubt. Its barrier is out of a deeper well, in which a bond has already changed.", "r²SCAN+rVV10": -0.39, "HSE06-D3(BJ)": -0.34, "rev-vdW-DF2": -0.35, "RPBE": -0.53}, {"member": "acac", "note": "Its own record lists a doubt.", "r²SCAN+rVV10": 0.72, "HSE06-D3(BJ)": 0.76, "rev-vdW-DF2": 0.57, "RPBE": -0.23, "ωB97M-V": 0.84}], "agreement": {"margin": 0.03, "all methods but RPBE": {"on_each_member's_sign": {"agree": 5, "disagree": 0}, "on_each_pair's_order": {"agree": 9, "disagree": 1}}, "all methods": {"on_each_member's_sign": {"agree": 4, "disagree": 1}, "on_each_pair's_order": {"agree": 8, "disagree": 2}}, "HSE06-D3(BJ) against r²SCAN+rVV10": {"on_each_member's_sign": {"agree": 5, "disagree": 0}, "on_each_pair's_order": {"agree": 9, "disagree": 0, "too_close_to_tell": 1}, "mean_difference": 0.1, "mean_absolute_difference_as_percent_of_the_mean_size": 11.6, "mean_absolute_difference_in_changes_between_members_as_percent_of_their_mean_size": 5.8}, "rev-vdW-DF2 against r²SCAN+rVV10": {"on_each_member's_sign": {"agree": 5, "disagree": 0}, "on_each_pair's_order": {"agree": 9, "disagree": 0, "too_close_to_tell": 1}, "mean_difference": 0.01, "mean_absolute_difference_as_percent_of_the_mean_size": 10.0, "mean_absolute_difference_in_changes_between_members_as_percent_of_their_mean_size": 11.5}, "ωB97M-V against r²SCAN+rVV10": {"on_each_member's_sign": {"agree": 4, "disagree": 0}, "on_each_pair's_order": {"agree": 5, "disagree": 0, "too_close_to_tell": 1}, "mean_difference": 0.0675, "mean_absolute_difference_as_percent_of_the_mean_size": 6.9, "mean_absolute_difference_in_changes_between_members_as_percent_of_their_mean_size": 4.1}, "RPBE against r²SCAN+rVV10": {"on_each_member's_sign": {"agree": 4, "disagree": 1}, "on_each_pair's_order": {"agree": 8, "disagree": 1, "too_close_to_tell": 1}, "mean_difference": -0.278, "mean_absolute_difference_as_percent_of_the_mean_size": 41.0, "mean_absolute_difference_in_changes_between_members_as_percent_of_their_mean_size": 43.7}}}]}